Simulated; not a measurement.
{"formula": "C13H14N2", "space_group": "P-1", "property": "band gap", "method": {"name": "HSE06, without phonons or spin–orbit coupling, but for the values that name the coupling", "program": "dft", "known_error": ""}, "notes": ["Coordinates of k are in the reciprocal axes of the conventional cell."], "structure": {"cell": {"a": 6.944, "b": 7.361, "c": 10.74, "alpha": 106.84, "beta": 92.35, "gamma": 93.97}, "sites": [["C", "2i", 0.0068, 0.2929, 0.1483], ["C", "2i", 0.0328, 0.2435, 0.92], ["C", "2i", 0.0771, 0.7762, 0.9792], ["C", "2i", 0.1924, 0.3808, 0.167], ["C", "2i", 0.2115, 0.8071, 0.4641], ["C", "2i", 0.2212, 0.3334, 0.948], ["C", "2i", 0.2459, 0.0176, 0.5264], ["C", "2i", 0.2678, 0.1404, 0.449], ["C", "2i", 0.28, 0.8665, 0.0065], ["C", "2i", 0.2635, 0.0943, 0.6614], ["C", "2i", 0.309, 0.3345, 0.5066], ["C", "2i", 0.3044, 0.2903, 0.7202], ["C", "2i", 0.3278, 0.4104, 0.6414], ["H", "2i", 0.0283, 0.8041, 0.1797], ["H", "2i", 0.072, 0.7181, 0.7689], ["H", "2i", 0.0795, 0.771, 0.3999], ["H", "2i", 0.1974, 0.7308, 0.5369], ["H", "2i", 0.2603, 0.4398, 0.2647], ["H", "2i", 0.2547, 0.0827, 0.3435], ["H", "2i", 0.25, 0.0009, 0.7229], ["H", "2i", 0.2805, 1.0193, 0.055], ["H", "2i", 0.3323, 0.7553, 0.4054], ["H", "2i", 0.3284, 0.4294, 0.4469], ["H", "2i", 0.3623, 0.8048, 0.0709], ["H", "2i", 0.3556, 0.8477, 0.9172], ["H", "2i", 0.3613, 0.5621, 0.6866], ["H", "2i", 0.4566, 0.462, 0.8884], ["N", "2i", 0.2999, 0.4013, 0.0711], ["N", "2i", 0.3354, 0.3675, 0.8553]], "relaxed_in": "r²SCAN+rVV10", "starting_structure": "a measured one from the Crystallography Open Database"}, "values": {"band_gap_eV": 3.88, "gap_type": "direct", "valence_top_at": "zone-boundary point k = (0, 0.5, 0)", "conduction_bottom_at": "zone-boundary point k = (0, 0.5, 0)", "least_direct_gap_eV": 3.88, "band_gap_with_spin_orbit_eV": 3.88}, "ground_state": {"method": "r²SCAN+rVV10", "program": "dft", "energy_above_hull_meV_per_atom": 135, "band_gap_eV": 3.13, "magnetic_order": "none"}, "notes_on_the_results": {"notes": ["Spin–orbit coupling doesn't change the gap in r²SCAN on this structure, and so is taken not to change HSE06's.", "The remaining notes are on the crystal's structure and ground state.", "Its volume ends 7% smaller than in the measured structure from which it began. The calculation leaves out thermal and zero-point expansion."]}, "run_times": {"this_property": ["HSE06 single point with band energies (58 atoms, 12 k-points, bands at 6 k-points): 18 s on 16 vCPUs (AMD EPYC).", "r²SCAN single point, 2 runs (58 atoms): 5 s (18 k-points) and 21 s (80 k-points) on 16 vCPUs.", "r²SCAN single point with band energies, 3 runs (58 atoms, 18 k-points): from 5 s (bands at 15 k-points) to 32 s (bands at 81 k-points) on 16 vCPUs, summing to 45 s.", "r²SCAN+SOC single point with band energies (58 atoms, 18 k-points, with a search for the band edges over many further k-points): 16 s on 16 vCPUs (AMD EPYC).", "Together these used 28 vCPU-minutes.", "Of these, the runs added for a study of the band edges with spin–orbit coupling (methods run: r²SCAN, r²SCAN+SOC) used 23 vCPU-minutes.", "A calculation may also rest on runs that weren't added for it."]}}